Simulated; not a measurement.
{"formula": "MgNi2O4", "space_group": "I4_1/amd", "property": "Bader charges", "method": {"name": "r²SCAN+U (U = 2.4 eV on Ni), with Bader's analysis of the density", "program": "our DFT code", "known_error": "In our tests on over 100 crystals, our DFT code's and VASP's mean charges of an element differed by 0.01 e in the median, and by about 0.3 e at most, in perchlorates, where our DFT code's match a calculation with all the electrons."}, "notes": ["A Bader charge is not an oxidation state: in a salt it's usually smaller, and in an alloy it also counts how the atoms share the space.", "Our own script averages the atoms' charges, and gives any maximum of the density on a bond between two like atoms of a non-metal or metalloid to those atoms.", "The remaining notes are on the crystal's structure and ground state.", "In our tests on oxides, the gap in r²SCAN with a U missed measured ones by 0.5 eV on average, and was about as often too wide as too narrow.", "r²SCAN+U can choose the wrong magnetic order, or give one to a crystal that really has none."], "values": {"mean_charges_e": {"Mg": 1.75, "Ni": 1.47, "O": -1.17}, "mean_basin_volumes_Å3": {"Mg": 5.2, "Ni": 7.5, "O": 12.4}}, "structure": {"origin_choice": 2, "cell": {"a": 5.611, "c": 8.863}, "sites": [["Mg", "4a", 0, 0.75, 0.125], ["Ni", "8d", 0, 0, 0.5], ["O", "16h", 0, 0.0248, 0.2615]], "relaxed_in": "r²SCAN+U (U = 2.4 eV on Ni)", "starting_structure": "a calculated one from the Materials Project"}, "ground_state": {"method": "r²SCAN+U", "program": "our DFT code", "energy_above_hull_meV_per_atom": 37, "magnetic_order": "ferromagnetic"}, "notes_on_the_results": {"notes": ["The remaining notes are on the crystal's structure and ground state.", "Another structure of this formula, one from our own calculations in space group Imma, lies 34 meV per atom below the crystal.", "The gap depends on the magnetic order: on the k-points of the final runs in r²SCAN+U, an order with opposed spins at +3.9 meV per Ni has a gap about 0.4 eV wider than the given order's."]}, "run_times": {"this_property": ["Our DFT code, r²SCAN+U single point with Bader charges (14 atoms, 8×8×8 k-mesh, spin-polarised): 23 s on 16 vCPUs (AMD EPYC)."]}}